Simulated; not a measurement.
{"formula": "NiRh2O4", "space_group": "I4_1md", "property": "surface energy and band edges", "of": {"face": "(1 0 1)", "terminations": ["half a plane of Rh, with Ni at 0.57 Å beneath it as cut", "half a plane of Rh, with Ni at 0.66 Å beneath it as cut"]}, "method": {"name": "r²SCAN+U (U = 2.4 eV on Ni) on a slab", "program": "dft"}, "notes": ["The cut leaves half of one plane on each side, and a face that ends in a whole plane can have very different values.", "The cut breaks 9.6 Rh–O (2.04 to 2.06 Å) and 6.4 Ni–O (1.97 to 2.01 Å) bonds per nm², for the two new faces together.", "The slab's two sides differ, so its energy and stress are their means, and any pair of numbers is in the order of the terminations.", "The slab is bare and stoichiometric. A learned potential (PET-OMat) chose its cut and starting positions, from which r²SCAN+U relaxed it, with its middle held.", "The remaining notes are on the crystal's structure and ground state.", "In our tests on oxides of divalent Mn or Ni, the gap in r²SCAN with a U was mostly too narrow, by up to 1.8 eV.", "r²SCAN+U can choose the wrong magnetic order, or give one to a crystal that really has none.", "With a U, an order of the d orbitals can distort a crystal far more than it really does."], "caution": "Some of these results are doubtful; see the notes after them.", "structure": {"cell": {"a": 6.106, "c": 8.269}, "sites": [["Ni", "4a", 0, 0, 0], ["Rh", "8b", 0, 0.2486, 0.6172], ["O", "8b", 0, 0.2196, 0.3685], ["O", "8b", 0, 0.2723, 0.8628]], "relaxed_in": "r²SCAN+U (U = 2.4 eV on Ni)", "starting_structure": "a calculated one from the Materials Project", "slab": {"atoms": 140, "thickness_A": 24.6, "surface_cell": {"a": 6.11, "b": 10.28, "gamma": 90.0}}}, "values": {"mean_surface_energy_J_per_m2": null, "ionisation_energy_eV": null, "electron_affinity_eV": null}, "ground_state": {"method": "r²SCAN+U", "program": "dft", "energy_above_hull_meV_per_atom": 50, "magnetic_order": "antiferromagnetic"}, "notes_on_the_results": {"notes": ["Those differ slightly, which adds to the error of any difference between the runs, and can by itself fail a check.", "The slab, or the cell that it's set against, may not have kept the crystal's state of spins and orbitals, since the slab has under a quarter of that cell's gap. So its figures are unreliable, and none is given as a value.", "In the slab's middle, the orbitals that have a U started from the crystal's own filling. Near its faces they went on from a thinner slab's, which had started from that too. The free atoms were slightly shaken. Some or all of the outer Ni ions ended in another filling than the crystal's. The outer ions' other fillings weren't searched, and one may lie lower.", "The remaining notes are on the crystal's structure and ground state.", "The crystal's relaxation began in space group I4_1/amd with 14 atoms in the primitive cell, and didn't keep that symmetry."], "on_the_method": {"known_error": "None applies, since it gives no value."}}, "run_times": {"this_property": ["The learned potential PET-OMat, first guess at the structure, which DFT may not use (28 atoms): 9 s on 4 vCPUs (Intel Xeon).", "The learned potential PET-OMat, screening and relaxations of candidate slabs, 4 runs: from 73 s (at most 96 atoms, 1 face) to 9.3 min (at most 184 atoms, 8 faces) on 16 vCPUs, summing to 17 min.", "r²SCAN+U single point, 17 runs (spin-polarised): from 77 s (56 atoms, 16 k-points, cell with vacuum) to 33 min (84 atoms, 81 k-points, cell with vacuum) on 16 vCPUs, summing to 3.3 h.", "r²SCAN+U single point, 3 runs (28 atoms, spin-polarised): from 20 s (48 k-points) to 37 s (54 k-points) on 4 vCPUs, summing to 85 s.", "r²SCAN+U single point, 4 runs (140 atoms, spin-polarised, cell with vacuum): from 17 min to 50 min (both of those: 54 k-points) on 32 vCPUs (AMD EPYC), summing to 2.5 h.", "r²SCAN+U relaxation in a fixed cell, with its SCF unconverged (84 atoms, 6 k-points, spin-polarised, cell with vacuum): 28 min on 16 vCPUs (Intel Xeon).", "r²SCAN+U relaxation in a fixed cell (84 atoms, 6 k-points, spin-polarised, cell with vacuum, 9 steps): 3.9 h on 32 vCPUs (AMD EPYC).", "r²SCAN+U relaxation in a fixed cell, 12 runs (spin-polarised): from 59 s (28 atoms, 40 k-points, 6 steps) to 24 min (84 atoms, 36 k-points, cell with vacuum, 6 steps) on 16 vCPUs, summing to 95 min.", "r²SCAN+U relaxation in a fixed cell (84 atoms, 24 k-points, spin-polarised, cell with vacuum, 6 steps): 24 s on one H100 GPU.", "r²SCAN+U relaxation in a fixed cell (140 atoms, 24 k-points, spin-polarised, cell with vacuum, 7 steps): 23 min on 32 vCPUs (AMD EPYC).", "HSE06 single point with band energies (28 atoms, 32 k-points, bands at 2 k-points, spin-polarised): 1.9 min on 16 vCPUs (AMD EPYC).", "r²SCAN+U single point with band energies (28 atoms, 32 k-points, bands at 1 k-point, spin-polarised): 33 s on 4 vCPUs (AMD EPYC).", "HSE06 single point, with its SCF unconverged (84 atoms, 8 k-points, spin-polarised, cell with vacuum): 40 min on 32 vCPUs (AMD EPYC).", "HSE06 single point, with its SCF unconverged (56 atoms, 16 k-points, spin-polarised, cell with vacuum): 55 min on 16 vCPUs (AMD EPYC).", "HSE06 single point, unfinished (84 atoms, 8 k-points, spin-polarised, cell with vacuum): 20 h on 32 vCPUs (AMD EPYC).", "HSE06 single point, unfinished (56 atoms, 16 k-points, spin-polarised, cell with vacuum): 20 h on 16 vCPUs (AMD EPYC).", "Together these used 1305 vCPU-hours and 24 s of an H100.", "These runs were for 6 cuts of its faces together."]}}